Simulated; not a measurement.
{"formula": "Cs4RbKBi2", "space_group": "P-6m2", "property": "effective masses", "method": {"name": "r²SCAN+rVV10 without spin–orbit coupling or phonons, as the bare bands' conductivity masses, averaged over each edge's carriers at 300 K", "program": "The DFT code and BoltzTraP2 26.3.1", "known_error": "In our tests on two lead chalcogenides, of whose gaps spin–orbit coupling takes much, masses without it were about four times the measured ones or more."}, "notes": ["A carrier's mass is the harmonic mean over directions.", "The distance to the next band is the least at one k-point, among the states within 0.1 eV of the edge.", "The remaining notes are on the crystal's structure and ground state.", "Without spin–orbit coupling, the gap in r²SCAN+rVV10 of a compound of Pb, Bi or Po can be far wider than the real one, as it is in PbTe and Bi₂Te₃.", "With spin–orbit coupling a gap in r²SCAN+rVV10 is usually too narrow, so it needn't be nearer the real one than the gap without."], "caution": "Some of these results are doubtful; see the notes after them.", "structure": {"cell": {"a": 6.382, "c": 11.976}, "sites": [["Cs", "2g", 0, 0, 0.3342], ["Cs", "2h", "1/3", "2/3", 0.1656], ["Rb", "1e", "2/3", "1/3", 0], ["K", "1f", "2/3", "1/3", 0.5], ["Bi", "1a", 0, 0, 0], ["Bi", "1d", "1/3", "2/3", 0.5]], "relaxed_in": "r²SCAN+rVV10", "starting_structure": "a calculated one from the Open Quantum Materials Database"}, "values": {"electron_mass_mₑ": 0.17, "electron_masses_by_direction_mₑ": {"in the ab plane": 0.18, "along c": 0.15}, "electron_density_of_states_mass_mₑ": 0.16, "effective_density_of_conduction_states_at_300_K_per_cm3": 1.6e+18, "conduction_bottom_at": "Γ", "distance_to_the_next_conduction_band_eV": 1.71, "hole_mass_mₑ": 2.1, "hole_masses_by_direction_mₑ": {"in the ab plane": 1.8, "along c": 2.8}, "hole_density_of_states_mass_mₑ": 3.7, "effective_density_of_valence_states_at_300_K_per_cm3": 1.8e+20, "valence_top_at": "M", "distance_to_the_next_valence_band_eV": 0.08}, "ground_state": {"method": "r²SCAN+rVV10", "program": "dft", "energy_above_hull_meV_per_atom": 15, "magnetic_order": "none"}, "notes_on_the_results": {"notes": ["Spin–orbit coupling, which is left out, takes much of HSE06's gap, so the real masses may be far from these, and even several times lighter.", "Spin–orbit coupling may invert these bands, which would make these masses false.", "The remaining notes are on the crystal's structure and ground state.", "Spin–orbit coupling takes the ground state's density of states at the Fermi level from 0.00 to 0.22 per eV per atom."]}, "run_times": {"this_property": ["r²SCAN+rVV10 single point with band energies, 2 runs (8 atoms, 75 k-points): 11 s (bands at 20 k-points) and 12 s (bands at 24 k-points) on 4 vCPUs (AMD EPYC).", "r²SCAN+rVV10 single point with band energies, 4 runs (8 atoms, 75 k-points): from 13 s (bands at 39 k-points) to 37 s (bands at 320 k-points) on 16 vCPUs (Intel Xeon), summing to 96 s.", "BoltzTraP2, band interpolation and Boltzmann transport (8 atoms, 6 bands, 175 irreducible k-points): 13 s on 4 vCPUs (AMD EPYC).", "Together these used 28 vCPU-minutes."]}}